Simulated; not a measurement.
{"formula": "LaCuAu2", "space_group": "C2/c", "property": "orbital make-up of the electronic states", "method": {"name": "r²SCAN, with Löwdin's projections of the states", "program": "our DFT code", "known_error": "In our tests on 61 crystals, our DFT code and VASP agreed within 0.05 eV on a centre and 1 point on a share nine times in ten, but another choice of orbitals often changes a share by 10 to 60% of itself, and typically moves a centre by 0.1 eV, or by 0.3 for an early metal's d and 0.7 for a metal's p."}, "notes": ["Our DFT code projects the states on free atoms' orbitals, made orthogonal by Löwdin's method, and our own script averages over energy, so counts and shares are approximate.", "A shell's centre is the mean energy of the middle 80% of its filled states, over all its element's atoms, and its marks are the means around their 10% and 90% points. Its count includes its share of the bonds, so a formally empty shell has one too.", "Energies are from the Fermi level, and states are counted down to −12 eV, or −17 for La 5d. A shell may have gaps between its marks, so its centre is a mean and needn't be a level. Weight in a distant band can pull a mark far out, and the centre too.", "Densities of states are of both spins, and are converged to about 5%, except beside narrow peaks and in dips. Those at the Fermi level are averaged over about 0.1 eV, so beside a steep edge they take in its tail.", "The d shell of La is wide enough to take in part of the neighbours' states, so its weight in the filled states and at the Fermi level can be too high.", "The f shell of La is empty in the free atom, so its count is mixed in from other states, and its weight in the filled states and at the Fermi level depends much on the projection.", "These states are calculated without spin–orbit coupling, which would split Au 5d."], "caution": "Some of these results are doubtful; see the notes after them.", "values": {"filled_shells": {"La 5d": {"electrons_per_atom": 2.3, "centre_eV": -2.81, "lower_mark_eV": -6.0, "upper_mark_eV": -0.2}, "La 4f": {"electrons_per_atom": 0.2, "centre_eV": -2.65, "lower_mark_eV": -5.4, "upper_mark_eV": -0.2}, "Cu 3d": {"electrons_per_atom": 9.7, "centre_eV": -2.85, "lower_mark_eV": -4.4, "upper_mark_eV": -2.1}, "Au 5d": {"electrons_per_atom": 9.6, "centre_eV": -4.74, "lower_mark_eV": -5.9, "upper_mark_eV": -3.1}}, "states_at_the_fermi_level_per_eV_per_atom": 0.57, "mean_states_per_eV_per_atom_in_ranges_from_the_fermi_level": {"−1.5 to 0 eV": 0.39, "−0.3 to 0 eV": 0.55, "0 to 0.3 eV": 0.48, "0 to 1.5 eV": 0.45}, "shares_at_the_fermi_level_percent": {"La 5d": 44, "Au 5d": 6, "Cu 3d": 5, "La 4f": 5, "the rest": 40}, "states_at_the_fermi_level_per_eV_per_atom_of_its_element": {"La 5d": 1.01, "La 4f": 0.11, "Cu 3d": 0.12, "Au 5d": 0.063}}, "structure": {"cell": {"a": 5.443, "b": 13.052, "c": 5.412, "beta": 120.01}, "sites": [["La", "4e", 0, 0.1231, 0.25], ["Cu", "4e", 0, 0.4978, 0.25], ["Au", "8f", 0.1777, 0.3403, 0.0913]], "relaxed_in": "r²SCAN", "starting_structure": "a calculated one from the Alexandria database"}, "ground_state": {"method": "r²SCAN", "program": "our DFT code", "energy_above_hull_meV_per_atom": 65, "magnetic_order": "none"}, "notes_on_the_results": {"notes": ["Within 1.5 eV of the Fermi level the density of states, per eV and atom and averaged over about 0.1 eV, is highest (0.60) at the upper end of that range. Within 1.5 eV of the Fermi level it is lowest (0.21) at −1.25 eV.", "The rest of the states lies in shells that aren't named, such as most elements' outer s, or in no orbital, as between the atoms. At the Fermi level it is so large that the named shells are a poor description. Most metals' empty p shells aren't projected on, so their neighbours' counts and shares take in part of that weight."]}, "run_times": {"this_property": ["Our DFT code, r²SCAN single point with density of states (8 atoms, 8×8×8 k-mesh, 15×15×15 k-mesh for the density of states): 51 s on 16 vCPUs (AMD EPYC)."]}}